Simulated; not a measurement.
{"formula": "Zr3Ti2TaN6", "space_group": "C2/m", "property": "Bader charges", "method": {"name": "r²SCAN, with Bader's analysis of the density", "program": "our DFT code", "known_error": "In our tests on over 100 crystals, our DFT code's and VASP's mean charges of an element differed by 0.01 e in the median, and by about 0.3 e at most, in perchlorates, where our DFT code's match a calculation with all the electrons."}, "notes": ["A Bader charge is not an oxidation state: in a salt it's usually smaller, and in an alloy it also counts how the atoms share the space.", "Our own script averages the atoms' charges, and gives any maximum of the density on a bond between two like atoms of a non-metal or metalloid to those atoms.", "Electrons between the atoms, as in an electride, count as an atom's unless the density has a maximum there.", "The values leave out spin–orbit coupling."], "structure": {"cell": {"a": 5.441, "b": 9.419, "c": 5.436, "beta": 109.48}, "sites": [["Zr", "2a", 0, 0, 0], ["Zr", "4g", 0, 0.3318, 0], ["Ti", "4h", 0, 0.1661, 0.5], ["Ta", "2d", 0, 0.5, 0.5], ["N", "4i", 0.2424, 0, 0.7343], ["N", "8j", 0.2455, 0.3321, 0.7326]], "relaxed_in": "r²SCAN", "starting_structure": "a calculated one from the Alexandria database"}, "values": {"mean_charges_e": {"Zr": 1.94, "Ti": 1.8, "Ta": 2.11, "N": -1.92}, "mean_basin_volumes_Å3": {"Zr": 11.2, "Ti": 8.2, "Ta": 10.9, "N": 11.8}}, "ground_state": {"method": "r²SCAN", "program": "our DFT code", "energy_above_hull_meV_per_atom": 82, "magnetic_order": "none"}, "run_times": {"this_property": ["Our DFT code, r²SCAN single point with Bader charges (12 atoms, 9×9×9 k-mesh): 14 s on 16 vCPUs (AMD EPYC)."]}}